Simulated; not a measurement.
{"formula": "Ga2AsP", "space_group": "I-42d", "property": "point defect", "of": {"defect": "As vacancy"}, "method": {"name": "DD-RSH-CAM supercell at one k-point, with the atoms held where r²SCAN left them after a search in PBEsol, and corrected for its size", "program": "VASP 6.6.1, with our DFT code for the band gap and the permittivities, and pydefect 0.10.1 for the correction", "known_error": "Seven anion vacancies' levels were 0.2 eV from measured ones on average."}, "notes": ["Charges from +3 to −3 were calculated, in a supercell of 48 atoms whose images lie 10.4 Å apart. There, at one mean-value k-point, away from Γ, VASP relaxed 19 defect structures with PBEsol, and then, with r²SCAN, the best at each charge that the defect held. A relaxation stops, often at its first step in the second functional, once it is predicted to gain under 4 meV more in the first or 8 meV in the second, and that gain is counted. One that runs out of steps may have up to 50 meV left. The size correction (after Kumagai and Oba) uses a static permittivity of 12.3 to 12.4 by axis.", "The remaining notes are on the crystal's structure and ground state.", "The gap in r²SCAN is typically 20 to 30% too narrow, by our tests."], "caution": "Some of these results are doubtful; see the notes after them.", "values": {"host_band_gap_eV": 2.13, "stable_charges": [3, 1, -1, -2, -3], "further_charges_may_be_stable": true, "transition_levels": [{"charges": "+3/+1", "above_valence_band_eV": 0.1, "below_conduction_band_eV": 2.03}, {"charges": "+1/-1", "above_valence_band_eV": 1.06, "below_conduction_band_eV": 1.07}, {"charges": "-1/-2", "above_valence_band_eV": 1.87, "below_conduction_band_eV": 0.26}, {"charges": "-2/-3", "above_valence_band_eV": 1.99, "below_conduction_band_eV": 0.14}]}, "structure": {"cell": {"a": 5.558, "c": 11.104}, "sites": [["Ga", "8d", 0.2621, 0.25, 0.125], ["As", "4a", 0, 0, 0], ["P", "4b", 0, 0, 0.5]], "relaxed_in": "r²SCAN", "starting_structure": "a calculated one from the Alexandria database"}, "ground_state": {"method": "r²SCAN", "program": "our DFT code", "energy_above_hull_meV_per_atom": 3, "magnetic_order": "none"}, "notes_on_the_results": {"notes": ["VASP then ran DD-RSH-CAM on seven of the defect's structures and on the perfect cell, with the atoms held. Those are the states that were stable in r²SCAN or might become so, and the hybrid hasn't tested any other charge. The valence-band top is the perfect cell's highest level, moved by r²SCAN's step from its k-point to the true top, and the gap of 2.1 eV is DD-RSH-CAM's by our DFT code. DD-RSH-CAM's share of exact exchange falls from 100% at short range to 10% at long range, which is the inverse of the crystal's electronic permittivity, and is half way between at 0.4 Å.", "As the Fermi level rises through the gap, the defect's charge goes from +3 to +1, then −1, then −2, then −3. (+3/+1) lies 0.10 eV above the valence-band top and 2.03 eV below the conduction-band bottom. It takes more than one electron at once, but there the charge +2 lies 0.08 eV higher, so near that a negative U isn't shown. (+1/−1) lies 1.06 eV above the valence-band top and 1.07 eV below the conduction-band bottom. It takes more than one electron at once, but there the charge 0 lies 0.09 eV higher, so near that a negative U isn't shown. (−1/−2) lies 1.87 eV above the valence-band top and 0.26 eV below the conduction-band bottom. (−2/−3) lies 1.99 eV above the valence-band top and 0.14 eV below the conduction-band bottom.", "Counting from the valence-band top, the study from r²SCAN's energies, in HSE06's gap of 2.1 eV, has (+3/+1) at 0.02 eV; (+1/−1) at 0.94 eV; (−1/−2) at 1.66 eV; (−2/−3) at 1.85 eV. That puts (+3/+1) 2.03 eV, (+1/−1) 1.11 eV, (−1/−2) 0.39 eV and (−2/−3) 0.20 eV below HSE06's conduction-band bottom.", "At a charge of +3, its 4 nearest Ga (at first 2.45 Å away) move about 0.5 Å outwards. At a charge of +1, its 4 nearest Ga (at first 2.45 Å away) move by up to 0.4 Å outwards and 0.5 Å inwards. At a charge of −1, its 4 nearest Ga (at first 2.45 Å away) move about 0.4 Å inwards. At a charge of −2, with one unpaired electron and 37% of the atoms' spin on two Ga, its 4 nearest Ga (at first 2.45 Å away) move by 0.4 to 0.6 Å inwards. At a charge of −3, its 4 nearest Ga (at first 2.45 Å away) move about 0.55 Å inwards.", "That near the valence-band top, and at so high a charge, (+3/+1) may not lie in the gap at all, given the error of the correction for the cell's size. That near the conduction-band bottom, and at so high a charge, (−1/−2) and (−2/−3) may not lie in the gap at all, given the error of the correction for the cell's size. Not every starting structure settled in the search for a distortion that traps a hole at a charge of −1, so a lower state at a charge of 0 may have been missed.", "The charge −2 is stable by only 0.06 eV, which is within this method's error, so it may not be stable at all.", "The remaining notes are on the crystal's structure and ground state.", "An estimate puts this formula's other structure higher. It rests on a stored DFT result in our DFT code's r²SCAN+rVV10, shifted by a fit to the scale of our DFT code's r²SCAN. Only the shift depends on a structure that a learned potential relaxed."]}, "run_times": {"this_property": ["Our DFT code, r²SCAN DFPT permittivity and Born charges with their ground state (8 atoms, 5×5×5 k-mesh, 8×8×8 k-mesh for the density and further k-points of its own for the field's response): 27 s on 16 vCPUs (AMD EPYC).", "Our DFT code, RPA@r²SCAN dielectric matrix at one q-point with its ground state (8 atoms, 4 k-points, 715 empty bands, 150 eV screening cutoff): 23 s on 16 vCPUs (Intel Xeon).", "Our DFT code, DD-RSH-CAM single point (8 atoms, 75 k-points): 38 s on 16 vCPUs (Intel Xeon).", "Our DFT code, DD-RSH-CAM's screened stand-in single point with band energies (8 atoms, 75 k-points, bands at 3 k-points): 60 s on 16 vCPUs (Intel Xeon).", "Our DFT code, r²SCAN single point (8 atoms, 75 k-points): 8 s on 4 vCPUs (Intel Xeon).", "Our DFT code, HSE06 single point with band energies (8 atoms, 75 k-points, bands at 3 k-points): 26 s on 16 vCPUs (AMD EPYC).", "Our DFT code, r²SCAN single point with band energies (8 atoms, 147 k-points, bands at 4 k-points): 10 s on 4 vCPUs (Intel Xeon).", "Our DFT code, r²SCAN DFPT Γ-point phonons, permittivity and Born charges with their ground state (8 atoms, 5×5×5 k-mesh, 8×8×8 k-mesh for the density and further k-points of its own for the field's response): 42 s on 16 vCPUs (AMD EPYC).", "pydefect, finite-size charge corrections, 28 runs: 1 to 4 s each on 4 vCPUs, summing to 61 s.", "Its runs, timed or not, include those on the perfect crystal, and the semilocal search for the defect's structures."]}}